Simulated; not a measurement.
{"formula": "K3AgNi2F9", "space_group": "C2/m", "property": "a calculation that gave no result", "of": {"calculation": "a fit to the energies of spin orders", "settings": {"transition": "Néel"}}, "method": {"name": "a fit to the energies of spin orders, for the crystal as relaxed in r²SCAN+U (U = 2.4 eV on Ni)", "program": "The DFT code for the ground state"}, "notes": ["The remaining notes are on the crystal's structure and ground state.", "r²SCAN+U can choose the wrong magnetic order, or give one to a crystal that really has none."], "caution": "Some of these results are doubtful; see the notes after them.", "structure": {"cell": {"a": 10.157, "b": 5.735, "c": 7.197, "beta": 92.58}, "sites": [["K", "2a", 0, 0, 0], ["K", "4i", 0.3283, 0, 0.672], ["Ag", "2c", 0, 0, 0.5], ["Ni", "4i", 0.3382, 0, 0.1554], ["F", "2b", 0, 0.5, 0], ["F", "4e", 0.25, 0.25, 0], ["F", "4i", 0.1931, 0, 0.3229], ["F", "8j", 0.0732, 0.2575, 0.6872]], "relaxed_in": "r²SCAN+U (U = 2.4 eV on Ni)", "starting_structure": "a calculated one from the Alexandria database"}, "ground_state": {"method": "r²SCAN+U", "program": "dft", "energy_above_hull_meV_per_atom": 15, "magnetic_order": "antiferromagnetic"}, "notes_on_the_results": {"notes": ["Those differ slightly, which adds to the error of any difference between the runs, and can by itself fail a check.", "The calculation in r²SCAN+U (U = 2.4 eV on Ni) gave no ordering temperature. The couplings were to be fitted to the energies of collinear orders. 13 runs were made, in cells of up to 60 atoms, of which 5 are left out, for moments that changed their sizes or directions. The k-meshes have 24 to 48 points. That leaves too few to fix the couplings, so there are no values. Spins that turn over or change size with their order don't follow a Heisenberg model.", "The remaining notes are on the crystal's structure and ground state.", "The crystal's relaxation began in space group P-3m1 with 15 atoms in the primitive cell, and didn't keep that symmetry.", "Against the structure on which the magnetic orders were first compared, the lowest one's relaxation strains the crystal by up to 3.0% and shifts atoms by up to 0.18 Å.", "The crystal has moments on Ag, which has no U, and in our tests on such compounds the gap in r²SCAN+U was typically a third of HSE06's."]}, "run_times": {"this_calculation": ["r²SCAN+U single point, 8 runs (spin-polarised): from 21 s (30 atoms, 48 k-points) to 52 s (60 atoms, 24 k-points) on 16 vCPUs (Intel Xeon), summing to 4.2 min.", "r²SCAN+U single point, 5 runs (spin-polarised): from 36 s (30 atoms, 48 k-points) to 3.2 min (60 atoms, 24 k-points) on 16 vCPUs (Intel Xeon), summing to 8.9 min.", "Together these used 3.5 vCPU-hours."]}}